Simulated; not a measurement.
{"formula": "C16H14BrCuN2O", "space_group": "P-1", "property": "effective masses", "method": {"name": "r²SCAN+rVV10 without spin–orbit coupling or phonons, as the bare bands' conductivity masses, averaged over each edge's carriers at 300 K", "program": "The DFT code and BoltzTraP2 26.3.1"}, "notes": ["A carrier's mass is the harmonic mean over directions.", "The distance to the next band is the least at one k-point, among the states within 0.1 eV of the edge.", "A density-of-states mass gives the effective density of states at 300 K, and can lie under the conductivity mass where a band isn't parabolic.", "Values are capped at 50 mₑ. A heavier mass is only rough, and the interpolation's noise can make it far too light.", "Coordinates of k are in the reciprocal axes of the conventional cell.", "The remaining notes are on the crystal's structure and ground state.", "r²SCAN binds monovalent Cu in oxides too weakly against divalent Cu and the metal, by about 0.1 eV for each Cu atom in our test against measurement. So it makes Cu₂O unstable against CuO and Cu, though the real one is stable. r²SCAN binds monovalent Cu in halides too weakly against divalent Cu and the metal, by 0.3 to 0.5 eV for each Cu atom in our tests against measurement. So it makes the real CuCl, CuBr and CuI unstable, and halides with less Cu too stable.", "r²SCAN+rVV10 puts Cu's and Ag's filled d levels too high, so such a compound's gap is typically 0.6 to 1.1 eV too narrow, and can close."], "caution": "Some of these results are doubtful; see the notes after them.", "structure": {"cell": {"a": 8.474, "b": 9.137, "c": 10.123, "alpha": 90.68, "beta": 97.64, "gamma": 114.71}, "sites": [["N", "2i", 0.1562, 0.4238, 0.0158], ["N", "2i", 0.3008, 0.652, 0.7469], ["H", "2i", 0.0046, 0.3159, 0.1646], ["H", "2i", 0.0783, 0.7792, 1.0014], ["H", "2i", 0.0728, 0.0803, 0.8539], ["H", "2i", 0.0973, 0.1452, 0.6916], ["H", "2i", 0.1028, 0.2015, 0.0962], ["H", "2i", 0.1646, -0.0053, 0.7462], ["H", "2i", 0.1848, 0.8288, 0.3869], ["H", "2i", 0.2868, 0.0902, 0.5188], ["H", "2i", 0.3268, 0.8088, 0.1947], ["H", "2i", 0.3275, 0.4407, 0.2755], ["H", "2i", 0.3478, 0.1456, 0.0245], ["H", "2i", 0.3696, 0.3525, 0.6467], ["H", "2i", 0.4322, 0.9469, 0.8714], ["H", "2i", 0.4668, 0.6661, 0.544], ["Cu", "2i", 0.1033, 0.5335, 0.6109], ["C", "2i", 0.0391, 0.2823, 0.0724], ["C", "2i", 0.1328, 0.4609, 0.8871], ["C", "2i", 0.1591, 0.1075, 0.7777], ["C", "2i", 0.2897, 0.9355, 0.3588], ["C", "2i", 0.2946, 0.6067, 0.8679], ["C", "2i", 0.3216, 0.5326, 0.0811], ["C", "2i", 0.3394, 0.2351, 0.8296], ["C", "2i", 0.3473, 0.0825, 0.4327], ["C", "2i", 0.3694, 0.9246, 0.2496], ["C", "2i", 0.3972, 0.5301, 0.2098], ["C", "2i", 0.4108, 0.6493, 0.9945], ["C", "2i", 0.4189, 0.2357, 0.9597], ["C", "2i", 0.4329, 0.3522, 0.7471], ["C", "2i", 0.4409, 0.7912, 0.7146], ["C", "2i", 0.4838, 0.2188, 0.398], ["C", "2i", 0.4967, 0.9393, 0.7877], ["O", "2i", 0.0044, 0.391, 0.8006], ["Br", "2i", 0.0825, 0.3294, 0.4525]], "relaxed_in": "r²SCAN+rVV10", "starting_structure": "a measured one from the Crystallography Open Database"}, "values": {"electron_mass_mₑ": 5.2, "electron_masses_by_direction_mₑ": {"at 19° from [101]": 3.1, "at 23° from a": 4.7, "at 19° from the normal to the ac plane": 26}, "electron_density_of_states_mass_mₑ": 4.9, "effective_density_of_conduction_states_at_300_K_per_cm3": 2.7e+20, "conduction_bottom_at": "zone-boundary point k = (0, 0.5, 0)", "distance_to_the_next_conduction_band_eV": 0.07, "hole_mass_mₑ": "over 50", "hole_masses_by_direction_mₑ": {"at 16° from [101]": "over 50", "at 11° from [10−1]": "over 50", "at 10° from the normal to the ac plane": "over 50"}, "hole_density_of_states_mass_mₑ": 18, "effective_density_of_valence_states_at_300_K_per_cm3": 1.9e+21, "valence_top_at": "zone-boundary point k = (0.5, 0, 0)", "distance_to_the_next_valence_band_eV": 0.48}, "ground_state": {"method": "r²SCAN+rVV10", "program": "dft", "energy_above_hull_meV_per_atom": 196, "magnetic_order": "none"}, "notes_on_the_results": {"notes": ["Holes, whose edge lies at the zone-boundary point k = (0.5, 0, 0): 78 mₑ at 16° from [101], 140 at 11° from [10−1] and 520 at 10° from the normal to the ac plane, with a harmonic mean of 140. Their density-of-states mass, with all bands and valleys, is 18.1 mₑ. At the edge's own wavevector, the next band lies 0.53 eV lower. Among the states within 0.1 eV of the edge, that vertical distance falls to about 0.48 eV.", "HSE06 puts the valence top at zone-boundary point k = (0.5, 0, −0.5), so the holes' masses may differ from these.", "The gap of these bands, 0.64 eV, is well under HSE06's with spin–orbit coupling, 1.56, so their edges may be other states than the real ones, or have other shapes."], "on_the_method": {"known_error": "We have no test on crystals of molecules or on bands as narrow as its electrons' and holes', whose masses depend strongly on the functional, and whose real carriers often hop as small polarons."}}, "run_times": {"this_property": ["r²SCAN+rVV10 single point with band energies, 6 runs (70 atoms, 48 k-points): from 32 s (bands at 34 k-points) to 3.3 min (bands at 320 k-points) on 16 vCPUs (Intel Xeon), summing to 9.9 min.", "BoltzTraP2, band interpolation and Boltzmann transport (70 atoms, 3 bands, 318 irreducible k-points): 3 s on 4 vCPUs (Intel Xeon).", "Together these used 2.6 vCPU-hours."]}}